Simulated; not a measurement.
{"series": "Selective deposition: CCTBA [dicobalt hexacarbonyl tert-butylacetylene], after aniline, on two surfaces. The first is each member in turn, and the second is amorphous SiO₂ with 4.1 OH per nm²", "what_changes": "the first surface", "about": "These values are gathered from the members' own records, and the series may have further members that aren't given here. A pair of members is compared in the methods that have both. The methods disagree on it if two put it in opposite orders, each by more than any stated margin, and it's otherwise too close to tell if one is within that margin. Signs are counted likewise. A percentage is null where the mean size is within the margin. Agreement between methods doesn't show that they're right.", "quantities": [{"quantity": "the inhibitor's binding energy on the first clean surface less that on the second, in eV, which is negative where the first binds it more strongly", "methods_and_checks": ["Plane-wave PAW DFT, on periodic slabs. Learned potentials quenched any glass and proposed the poses and paths, and r²SCAN+rVV10 refined the lowest, so it gives the structures, bond lengths and charges. The other functionals' energies are single points on those structures, with hybrids only where the slab has a gap. A lower pose or path may exist, and only a few sorts of first reaction were searched. This method's transition states missed our check against measurements: r²SCAN+rVV10 put 18 of 19, mostly of small molecules on silicon and metals, lower against the gas than experiments do, and was off by 0.38 eV on average (76% of their mean size, or 3.7 decades in a rate at 250 °C), and rev-vdW-DF2 by 0.30 eV (59%). A second check judged r²SCAN+rVV10's mean errors by pass marks that we fixed beforehand. Its measurements are mostly of small molecules, and its desorptions mostly of weakly bound ones, near 200 K. The 55 free-energy barriers to desorption from metals were 22% off, mostly too high, which passes, but is no better than guessing one value for all (rev-vdW-DF2 was 30% off, mostly too low, and misses). Without Au and Ag r²SCAN+rVV10's error is 32%, which would miss. The 31 on bare oxides and graphite were 18% off, which passes (rev-vdW-DF2 was 29% off, and misses). The 20 prefactors of desorption were 1.5 decades off, mostly too high, which only just passes, but is no better than guessing one value for all. The 16 free-energy barriers to a first reaction on metals were 26% off, mostly too low, which misses (rev-vdW-DF2 was 26% off, mostly too low, and misses). The 14 free-energy barriers to a layer's decomposition on metals were 51% off, mostly too high, which misses, and is no better than guessing one value for all (rev-vdW-DF2 was 50% off, and misses). The worst was four times too high, in a perfect layer that left its fragments no free site, and 3 more layers gave no value. The 10 chances that a precursor reacts at a collision were 4.2 decades off, too high in 8, which misses, and is no better than guessing one value for all (rev-vdW-DF2 was 4.0 decades off, too high in 8, and misses). About half of those references are our estimates from the dose that saturates a face, whereas the calculation is for its best site. The 12 chances that H₂ or CH₄ reacts at a collision with a metal were 1.6 decades off, too high in 12, which passes (rev-vdW-DF2 was 1.0 decades off, too high in 10, and passes). The 43 full layers' densities were 27% off, which misses. On metals the outcome was right for 42 of 43 molecules that react on heating, and 18 of 27 that leave whole, which misses. Another 5 of its slowest cases hadn't ended. No rate was checked for a precursor of Mo, Ru or Hf, on a native oxide, or for any precursor on a layer. These are calculated steps on ideal slabs, and no forecast of whether or where a film grows, even where the methods agree. A rule that we built on such steps called 22 of 50 published cases of selective deposition rightly (44%), where always saying “no selectivity” gets 25."], "members": [{"member": "bare Cu(111)", "r²SCAN+rVV10": -0.05, "rev-vdW-DF2": 0.17, "optB88-vdW": 0.34}, {"member": "bare Ru(0001)", "r²SCAN+rVV10": -2.34, "rev-vdW-DF2": -2.0, "optB88-vdW": -1.44}]}]}